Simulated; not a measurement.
{"formula": "LaPtZn2Al", "space_group": "Imm2", "property": "orbital make-up of the electronic states", "method": {"name": "r²SCAN, with Löwdin's projections of the states", "program": "our DFT code", "known_error": "In our tests on 61 crystals, our DFT code and VASP agreed within 0.05 eV on a centre and 1 point on a share nine times in ten, but another choice of orbitals often changes a share by 10 to 60% of itself, and typically moves a centre by 0.1 eV, or by 0.3 for an early metal's d and 0.7 for a metal's p."}, "notes": ["Our DFT code projects the states on free atoms' orbitals, made orthogonal by Löwdin's method, and our own script averages over energy, so counts and shares are approximate.", "A shell's centre is the mean energy of the middle 80% of its filled states, over all its element's atoms, and its marks are the means around their 10% and 90% points. Its count includes its share of the bonds, so a formally empty shell has one too.", "In our tests against measurement (in arXiv:1505.05245 and arXiv:2007.11150), r²SCAN put the d states of Zn and Cd 1.6 to 3.2 eV too high.", "Energies are from the Fermi level, and states are counted down to −12 eV, or −17 for La 5d, Zn 3d and Al 3p. A shell may have gaps between its marks, so its centre is a mean and needn't be a level. Weight in a distant band can pull a mark far out, and the centre too.", "Densities of states are of both spins, and are converged to about 5%, except beside narrow peaks and in dips. Those at the Fermi level are averaged over about 0.1 eV, so beside a steep edge they take in its tail.", "The rest of the states lies in shells that aren't named, such as most elements' outer s, or in no orbital, as between the atoms. Most metals' empty p shells aren't projected on, so their neighbours' counts and shares take in part of that weight.", "The d shell of La is wide enough to take in part of the neighbours' states, so its weight in the filled states and at the Fermi level can be too high.", "The f shell of La is empty in the free atom, so its count is mixed in from other states, and its weight in the filled states and at the Fermi level depends much on the projection.", "These states are calculated without spin–orbit coupling, which would split Pt 5d."], "structure": {"cell": {"a": 4.104, "b": 4.312, "c": 11.087}, "sites": [["La", "2a", 0, 0, 0], ["Pt", "2a", 0, 0, 0.3819], ["Zn", "2a", 0, 0, 0.6129], ["Zn", "2b", 0, 0.5, 0.2494], ["Al", "2b", 0, 0.5, 0.7516]], "relaxed_in": "r²SCAN", "starting_structure": "a calculated one from the Alexandria database"}, "values": {"filled_shells": {"La 5d": {"electrons_per_atom": 2.3, "centre_eV": -2.43, "lower_mark_eV": -6.2, "upper_mark_eV": -0.2}, "La 4f": {"electrons_per_atom": 0.2, "centre_eV": -1.74, "lower_mark_eV": -4.8, "upper_mark_eV": -0.2}, "Pt 5d": {"electrons_per_atom": 9.1, "centre_eV": -3.58, "lower_mark_eV": -5.0, "upper_mark_eV": -2.2}, "Zn 3d": {"electrons_per_atom": 9.9, "centre_eV": -7.4, "lower_mark_eV": -7.7, "upper_mark_eV": -6.9}, "Al 3p": {"electrons_per_atom": 2.6, "centre_eV": -3.0, "lower_mark_eV": -6.8, "upper_mark_eV": -0.4}}, "states_at_the_fermi_level_per_eV_per_atom": 0.59, "mean_states_per_eV_per_atom_in_ranges_from_the_fermi_level": {"−1.5 to 0 eV": 0.49, "−0.3 to 0 eV": 0.61, "0 to 0.3 eV": 0.59, "0 to 1.5 eV": 0.45}, "shares_at_the_fermi_level_percent": {"La 5d": 34, "Al 3p": 22, "Pt 5d": 9, "La 4f": 4, "Zn 3d": 1, "the rest": 30}, "states_at_the_fermi_level_per_eV_per_atom_of_its_element": {"La 5d": 0.99, "La 4f": 0.12, "Pt 5d": 0.28, "Zn 3d": 0.013, "Al 3p": 0.65}}, "ground_state": {"method": "r²SCAN", "program": "our DFT code", "energy_above_hull_meV_per_atom": 58, "magnetic_order": "none"}, "notes_on_the_results": {"notes": ["Within 1.5 eV of the Fermi level the density of states, per eV and atom and averaged over about 0.1 eV, is highest (0.62) at −0.10 eV. It stays above half of that from −1.68 to +1.08 eV, which reaches beyond those 1.5 eV. Within 1.5 eV of the Fermi level it is lowest (0.21) at +1.30 eV."]}, "run_times": {"this_property": ["Our DFT code, r²SCAN single point with density of states (5 atoms, 9×9×9 k-mesh, 17×17×17 k-mesh for the density of states): 33 s on 16 vCPUs (AMD EPYC)."]}}